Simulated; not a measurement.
{"formula": "LiZn", "space_group": "Fd-3m", "property": "surface energy and work function", "of": {"face": "(1 1 1)", "termination": "Li, with Zn at 0.88 Å beneath it as cut"}, "method": {"name": "r²SCAN on a slab", "program": "dft", "known_error": "In our r²SCAN tests, work functions were 0.2 eV too low on average and up to 0.7 (37 faces of 16 crystals), and five elements' mean surface energies within 21% of measurement; compounds' are untested."}, "notes": ["The surface stress is rough: in our test on one face of a metal, it went from 0.8 to 1.9 N/m with the mesh and the thickness.", "The cut breaks 49.7 Li–Zn (2.64 to 3.05 Å), 18.6 Li–Li (2.64 Å) and 6.2 Zn–Zn (2.64 Å) bonds per nm², for the two new faces together.", "The slab is bare and stoichiometric. A learned potential (PET-OMat) chose its cut and starting positions, from which r²SCAN relaxed it. A reconstruction may have been missed, and no other thickness was tried."], "caution": "The crystal's structure or ground state is in some doubt; see the notes after the results.", "values": {"surface_energy_J_per_m2": 0.74, "work_function_eV": 2.88, "tensile_surface_stress_averaged_over_directions_N_per_m": 0.6, "outer_atoms_move_out_from_slab_middle_A": {"Li": 0.09}}, "structure": {"origin_choice": 2, "cell": {"a": 6.095}, "sites": [["Li", "8a", 0.125, 0.125, 0.125], ["Zn", "8b", 0.375, 0.375, 0.375]], "relaxed_in": "r²SCAN", "starting_structure": "a measured one from the Crystallography Open Database", "slab": {"atoms": 16, "thickness_A": 14.1, "surface_cell": {"a": 4.31, "b": 4.31, "gamma": 120.0}}}, "ground_state": {"method": "r²SCAN", "program": "dft", "energy_above_hull_meV_per_atom": 0, "magnetic_order": "none"}, "notes_on_the_results": {"notes": ["The remaining notes are on the crystal's structure and ground state.", "Its volume ends 7% smaller than in the measured structure from which it began, which is beyond the usual error.", "Learned potentials relaxed some other structures of this formula and put them higher, and DFT didn't calculate them, so one may still be lower."]}, "run_times": {"this_property": ["The learned potential PET-OMat, first guess at the structure, which DFT may not use (4 atoms): 8 s on 4 vCPUs (Intel Xeon).", "The learned potential PET-OMat, screening and relaxations of candidate slabs, 3 runs (at most 112 atoms): from 22 s (1 face) to 60 s (8 faces) on 16 vCPUs, summing to 1.8 min.", "r²SCAN relaxation in a fixed cell, 2 runs (cell with vacuum, 4 steps): 19 s (16 atoms, 81 k-points) and 30 s (28 atoms, 54 k-points) on 4 vCPUs.", "r²SCAN relaxation in a fixed cell (20 atoms, 81 k-points, cell with vacuum, 4 steps): 10 s on 16 vCPUs (AMD EPYC).", "r²SCAN single point, 5 runs: from 15 s (16 atoms, 169 k-points, cell with vacuum) to 86 s (28 atoms, 117 k-points, cell with vacuum) on 4 vCPUs (Intel Xeon), summing to 3.2 min.", "r²SCAN single point (20 atoms, 169 k-points, cell with vacuum): 18 s on 16 vCPUs (Intel Xeon).", "Together these used 53 vCPU-minutes.", "These runs were for 3 cuts of its faces together."]}}